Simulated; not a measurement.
{"formula": "Sc4GaTe2Se", "space_group": "P2/m", "property": "optical response and colour of a metal", "method": {"name": "r²SCAN", "program": "dft", "known_error": "In our tests on 21 metals, its reflectance near 633 nm missed the measured one by 4 percentage points in the median, but by 19 to 28 in copper, TiN and AuAl₂, and in an earlier test by 38 in VN."}, "notes": ["The spectrum is that of independent particles, without local fields or spin–orbit coupling. The free electrons' damping isn't calculated, but taken as 0.1 eV. The transitions between bands are smeared by 0.1 eV, and their lifetimes, which would smooth peaks and dips, are left out.", "A reflectance is a flat surface's at normal incidence, and the colour is that of its mirror reflection in daylight. They and ε are means over polarisations. The film is free-standing and has that mean ε, and the sunlight is AM1.5G. The sphere is far smaller than the wavelength, and a value for a range is a mean over photon energy.", "The lowest plasmon is taken as the first energy at which ε₁ rises through zero with an ε₂ under 2, or under 5 if that zero is sharp. The strongest peak of energy loss can lie far higher. Over 8 eV ε₁ often grazes zero, so the plasmon can be many eV wide, and another zero could have counted. Its energy hasn't been tested against measurement."], "structure": {"cell": {"a": 6.962, "b": 4.003, "c": 7.056, "beta": 108.97}, "sites": [["Sc", "2m", 0.2492, 0, 0.7814], ["Sc", "2n", 0.2313, 0.5, 0.2198], ["Ga", "1a", 0, 0, 0], ["Te", "1f", 0, 0.5, 0.5], ["Te", "1g", 0.5, 0, 0.5], ["Se", "1e", 0.5, 0.5, 0]], "relaxed_in": "r²SCAN", "starting_structure": "a calculated one from the Alexandria database"}, "values": {"unscreened_plasma_energy_of_free_electrons_eV": 3.11, "least_unscreened_plasma_energy_over_polarisations_eV": 2.72, "polarisation_of_plasmon_and_onset": "in the direction in which the crystal conducts best", "lowest_plasmon_eV": 16.63, "interband_onset_eV": null, "reflectance_percent": {"450 nm": 34, "550 nm": 34, "633 nm": 38, "650 nm": 38}, "permittivity_at_633_nm": {"ε1": 2.5, "ε2": 9.9}, "interband_ε2": {"0.5 eV": 12, "0.75 eV": 16, "1 eV": 18, "1.25 eV": 16, "1.5 eV": 14, "2 eV": 9.5, "3 eV": 8.7, "5 eV": 8.3}, "colour_CIELAB": {"L*": 65, "a*": 3, "b*": 1, "C*": 4}, "sunlight_absorbed_by_an_opaque_piece_percent": 58, "daylight_through_a_10_nm_film_percent": 45, "width_of_hyperbolic_range_eV": 0.0, "absorption_of_a_small_sphere_in_water_um2_per_um3": {"400 to 700 nm": 18, "700 to 1350 nm": 8.2}, "mean_interband_ε2_from_800_to_2500_nm": 16}, "ground_state": {"method": "r²SCAN", "program": "dft", "energy_above_hull_meV_per_atom": 34, "magnetic_order": "none"}, "notes_on_the_results": {"notes": ["The free electrons' plasma energy is 3.11 eV (3.3 along b, 3.2 at 9° from a and 2.7 nearly perpendicular to the ab plane). The plasmon is given for light polarised in the direction in which the crystal conducts best. That polarisation's ε₁ first rises through zero at 0.81 eV, but with an ε₂ of 18 that is too damped to count as a plasmon. The lowest zero that is sharp, or has little loss, is the plasmon at 16.63 eV.", "Up to 8 eV, the mean ε₂ of the transitions between bands has a local peak of 18 at 1.0 eV. For light polarised in the direction in which the crystal conducts best, the ε₂ of the transitions between bands is already over 1 at 0.3 eV, the lowest energy that is looked at, so no onset is given. A clear window, in which it stays under 1 just above the plasmon, is looked for only where the plasmon lies under 5 eV.", "At 633 nm, depending on the polarisation, the reflectance runs from 33 to 43%, a contrast of 9 points by the unrounded values.", "The absorption of a small sphere of it in water has no strong, clear peak between 0.5 and 5 eV, but rises to 50 μm² per μm³ by 5 eV. The sphere's plasmon needs ε₁ near −3.5 and a small ε₂.", "From 6.77 eV to 7.37 eV, ε₁ is negative for one polarisation and positive for another, and that is the widest of several such stretches. But to count as hyperbolic it has to be larger in size than ε₂ in both, and no such range is 0.05 eV wide. Within that stretch it comes nearest at 6.85 eV, where ε is −0.53 + 7.5i at 33° from c and 0.42 + 6.5i at 14° from a."]}, "run_times": {"this_property": ["r²SCAN single point with independent-particle optics (8 atoms, 336 k-points, 168-point k-mesh for the optics, 127 bands, k·p interpolation between the k-points): 1.7 min on 4 vCPUs (AMD EPYC)."]}}